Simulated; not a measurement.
{"formula": "AgGa2AsSe2", "space_group": "I-4m2", "property": "point defect", "of": {"defect": "interstitial H"}, "method": {"name": "r²SCAN+rVV10 supercell at one k-point, searched from several starting structures in PBEsol, corrected for its size, and set against HSE06's band edges", "program": "VASP 6.6.1, with our DFT code for the band edges and the permittivity, and pydefect 0.10.1 for the correction", "known_error": "Hydrogen's levels were 0.07 eV from measured ones on average in eight semiconductors; formation energies were 0.5 eV off for Schottky and Frenkel pairs, nearly all in halides, and a like calculation of neutral oxygen vacancies was 0.8 eV off."}, "notes": ["Charges from +1 to −1 were calculated, in a supercell of 54 atoms whose images lie 11.9 Å apart. There, at one mean-value k-point, away from Γ, VASP relaxed twelve defect structures with PBEsol, and then, with r²SCAN+rVV10, the best at each charge that the defect held. A relaxation stops, often at its first step in the second functional, once it is predicted to gain under 4 meV more in the first or 8 meV in the second, and that gain is counted. One that runs out of steps may have up to 50 meV left. The size correction (after Kumagai and Oba) uses a static permittivity of 9.8 to 11.4 by axis, from our DFT code's perturbation theory with r²SCAN. That functional gives this crystal a direct gap of only 0.40 eV, so the permittivity is a rough one, from a coarse k-mesh that avoids the points of high symmetry.", "H₂ is taken as no richer than at 1000 K and 1 bar, and all else is at 0 K.", "The remaining notes are on the crystal's structure and ground state.", "r²SCAN+rVV10 puts Cu's and Ag's filled d levels too high, so such a compound's gap is typically 0.6 to 1.1 eV too narrow, and can close."], "caution": "Some of these results are doubtful; see the notes after them.", "values": {"host_band_gap_eV": 0.92, "stable_charges": [1, -1], "further_charges_may_be_stable": true, "transition_levels": [{"charges": "+1/-1", "above_valence_band_eV": 0.88, "below_conduction_band_eV": 0.03}], "formation_energy_with_fermi_level_at_valence_band_top_eV": {"+1": 1.03, "-1": 2.79}, "formation_energy_with_fermi_level_in_mid_gap_eV": 1.49, "growth_for_these_energies": {"favours_the_defect": "most", "chemical_potentials_from_elements_at_0_K_eV": {"H": -0.71}, "in_equilibrium_with": ["H₂ gas at 1000 K and 1 bar"]}}, "structure": {"cell": {"a": 3.963, "c": 18.236}, "sites": [["Ag", "2a", 0, 0, 0], ["Ga", "4e", 0, 0, 0.3273], ["As", "2c", 0, 0.5, 0.25], ["Se", "4f", 0, 0.5, 0.5946]], "relaxed_in": "r²SCAN+rVV10", "starting_structure": "a calculated one, made by putting other elements into a structure from the Materials Project or the Crystallography Open Database and relaxing it with the learned potential PET-OMat"}, "ground_state": {"method": "r²SCAN+rVV10", "program": "our DFT code", "energy_above_hull_meV_per_atom": 24, "magnetic_order": "none"}, "notes_on_the_results": {"notes": ["Aligned by the mean electrostatic potential, HSE06's valence-band top lies 0.29 eV below r²SCAN+rVV10's, and its conduction-band bottom 0.28 eV above r²SCAN+rVV10's, whose gap is 0.34 eV with the supercell's settings. Unless it is said below, a deep level stays put while those edges move, so its depth changes by that edge's shift.", "The level (+1/−1) takes more than one electron at once, but there the charge 0 lies 0.02 eV higher by a hydrogen-like estimate, so near that a negative U isn't shown.", "At a charge of +1, it has 1 Se at 1.51 Å. At a charge of −1, it has 1 Ga at 1.60 Å, and one Ga atom has moved 0.8 Å towards it.", "The level (+1/−1) lies inside r²SCAN's own conduction band, and would leave the gap if it moved with that edge to HSE06's. The level (+1/−1) lies so near the conduction-band bottom that the charge −1 may not be stable. Only its likeliest places were calculated, so a lower one may have been missed. Only the nearest neighbours are listed, so longer bonds may be left out."]}, "run_times": {"this_property": ["Our DFT code, r²SCAN single point, 2 runs (6 atoms): 11 s (256 k-points) and 16 s (64 k-points) on 4 vCPUs.", "Our DFT code, r²SCAN single point with band energies, 4 runs (6 atoms): from 9 s (243 k-points, bands at 3 k-points) to 15 s (243 k-points, bands at 87 k-points) on 4 vCPUs, summing to 43 s.", "Our DFT code, HSE06 single point, 2 runs (6 atoms, 147 k-points): 32 to 40 s each on 16 vCPUs (AMD EPYC).", "Our DFT code, r²SCAN DFPT permittivity and Born charges with their ground state (6 atoms, 64 k-points): 4.3 min on 4 vCPUs (AMD EPYC).", "Our DFT code, r²SCAN DFPT Γ-point phonons with their ground state (6 atoms, 64 k-points): 12 min on 4 vCPUs (AMD EPYC).", "pydefect, finite-size charge corrections, 12 runs: 2 to 4 s each on 4 vCPUs (AMD EPYC), summing to 36 s.", "Its runs, timed or not, include those on the perfect crystal, and any on an element, but not those behind its hull of competing phases."]}}